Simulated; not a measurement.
{"formula": "HfTe3", "space_group": "P2_1/m", "property": "pair of antisites", "of": {"defect": "Hf and Te on each other's sites", "ends_as": "another defect, in which an exchanged atom lies far from the site that it was given", "charge": 0}, "method": {"name": "r²SCAN+rVV10 supercell, relaxed in a fixed cell", "program": "dft", "known_error": "It wasn't checked against measurement; in seven tests a larger cell changed it by up to 0.34 eV, and may change it by more where the two atoms aren't neighbours or leave their sites."}, "notes": ["Two nearby atoms of unlike elements, from among Hf and Te, were exchanged in a supercell of 48 atoms that repeats every 11.0 Å, and all atoms were relaxed in the fixed cell.", "An element's sites are numbered in the order in which the structure lists them.", "The values leave out spin–orbit coupling."], "values": {"energy_to_exchange_two_nearby_atoms_eV": 2.66}, "structure": {"cell": {"a": 5.891, "b": 3.918, "c": 10.19, "beta": 98.04}, "sites": [["Hf", "2e", 0.2103, 0.25, 0.3334], ["Te", "2e", 0.0718, 0.25, 0.8291], ["Te", "2e", 0.5927, 0.25, 0.8346], ["Te", "2e", 0.7367, 0.25, 0.4487]], "relaxed_in": "r²SCAN+rVV10", "starting_structure": "a calculated one from the Materials Project"}, "ground_state": {"method": "r²SCAN+rVV10", "program": "dft", "energy_above_hull_meV_per_atom": 13, "magnetic_order": "none"}, "notes_on_the_results": {"notes": ["The cheapest pair that stays exchanged is Hf–Te2 (2.95 Å), whose exchange takes 2.66 eV.", "The exchanged Hf ends 2.1 Å from the site that it was given, so the energy is that of what the swap turns into, and not of a plain pair of antisites. The distances that shorten by 0.4 Å or more, to under 3.6 Å, are 1 Hf–Te from 3.92 to 2.76 Å, 1 Hf–Te from 3.79 to 2.76 Å, 1 Hf–Te from 4.97 to 2.94 Å and 1 Hf–Te from 4.17 to 3.46 Å. Besides, 1 Te and 1 Hf move by 2.1 Å.", "A learned potential (PET-OMat) gave DFT its first guesses, and found no other low minimum by pushing the atoms around this pair, leaving aside any in which it goes back. Also relaxed: Hf–Te1 (2.93 Å), 0.57 eV higher; Hf–Te3 (3.17 Å), 2.52 eV higher; Hf–Te3 (5.03 Å), 3.36 eV higher. Part of that comparison is only on the relaxation's coarser k-points. Hf–Te3 (3.16 Å) and Hf–Te3 (2.94 Å) don't count, since on relaxing one of the two atoms goes back to its own site."]}, "run_times": {"this_property": ["The learned potential PET-OMat, relaxations of a supercell with an antisite pair, 2 runs (48 atoms): 27 s (1 defect position) and 35 s (5 defect positions) on 16 vCPUs (Intel Xeon).", "r²SCAN+rVV10 relaxation in a fixed cell, 8 runs (48 atoms, 16 k-points): from 1.8 min (5 steps) to 7.1 min (19 steps) on 16 vCPUs (AMD EPYC), summing to 32 min.", "r²SCAN+rVV10 single point, 3 runs: from 20 s (8 atoms, 720 k-points) to 6.0 min (48 atoms, 120 k-points) on 16 vCPUs (AMD EPYC), summing to 11 min.", "r²SCAN+rVV10 single point (8 atoms, 96 k-points): 26 s on 4 vCPUs (AMD EPYC).", "Together these used 12 vCPU-hours.", "Its runs, timed or not, include those on the perfect crystal."]}}